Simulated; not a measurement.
{"formula": "Cu3GeTe4", "space_group": "Pmn2_1", "property": "orbital make-up of the electronic states", "method": {"name": "r²SCAN+rVV10, with Löwdin's projections of the states", "program": "our DFT code", "known_error": "In our tests on 61 crystals, our DFT code and VASP agreed within 0.05 eV on a centre and 1 point on a share nine times in ten, but another choice of orbitals often changes a share by 10 to 60% of itself, and typically moves a centre by 0.1 eV, or by 0.3 for an early metal's d and 0.7 for a metal's p."}, "notes": ["Our DFT code projects the states on free atoms' orbitals, made orthogonal by Löwdin's method, and our own script averages over energy, so counts and shares are approximate.", "A shell's centre is the mean energy of the middle 80% of its filled states, over all its element's atoms, and its marks are the means around their 10% and 90% points. Its count includes its share of the bonds, so a formally empty shell has one too.", "Energies are from the Fermi level, and states are counted down to −12 eV, or −17 for Ge 4s, Ge 4p, Te 5s and Te 5p. A shell may have gaps between its marks, so its centre is a mean and needn't be a level. Weight in a distant band can pull a mark far out, and the centre too.", "Densities of states are of both spins, and are converged to about 5%, except beside narrow peaks and in dips. Those at the Fermi level are averaged over about 0.1 eV, so beside a steep edge they take in its tail.", "The rest of the states lies in shells that aren't named, such as most elements' outer s, or in no orbital, as between the atoms. Most metals' empty p shells aren't projected on, so their neighbours' counts and shares take in part of that weight.", "These states are calculated without spin–orbit coupling, which would split Te 5p."], "values": {"filled_shells": {"Cu 3d": {"electrons_per_atom": 9.8, "centre_eV": -2.53, "lower_mark_eV": -3.6, "upper_mark_eV": -1.3}, "Ge 4s": {"electrons_per_atom": 1.5, "centre_eV": -9.35, "lower_mark_eV": -12.8, "upper_mark_eV": -5.3}, "Ge 4p": {"electrons_per_atom": 2.5, "centre_eV": null, "lower_mark_eV": null, "upper_mark_eV": -1.3}, "Te 5s": {"electrons_per_atom": 1.8, "centre_eV": -11.54, "lower_mark_eV": -12.7, "upper_mark_eV": -6.8}, "Te 5p": {"electrons_per_atom": 4.5, "centre_eV": -3.12, "lower_mark_eV": -5.4, "upper_mark_eV": -0.6}}, "states_at_the_fermi_level_per_eV_per_atom": 0.34, "mean_states_per_eV_per_atom_in_ranges_from_the_fermi_level": {"−1.5 to 0 eV": 0.75, "−0.3 to 0 eV": 0.52, "0 to 0.3 eV": 0.27, "0 to 1.5 eV": 0.22}, "shares_at_the_fermi_level_percent": {"Te 5p": 64, "Cu 3d": 28, "Ge 4p": 3, "Te 5s": 1, "the rest": 4}, "states_at_the_fermi_level_per_eV_per_atom_of_its_element": {"Cu 3d": 0.25, "Ge 4s": 0.008, "Ge 4p": 0.069, "Te 5s": 0.007, "Te 5p": 0.44}}, "structure": {"cell": {"a": 8.293, "b": 7.165, "c": 6.928}, "sites": [["Cu", "2a", 0, 0.164, 0], ["Cu", "4b", 0.2498, 0.6686, 0.0012], ["Ge", "2a", 0, 0.8356, 0.4994], ["Te", "2a", 0, 0.1778, 0.3651], ["Te", "2a", 0, 0.8307, 0.8802], ["Te", "4b", 0.2437, 0.3388, 0.8665]], "relaxed_in": "r²SCAN+rVV10", "starting_structure": "a calculated one from the Open Quantum Materials Database"}, "ground_state": {"method": "r²SCAN+rVV10", "program": "our DFT code", "energy_above_hull_meV_per_atom": 9, "magnetic_order": "none"}, "notes_on_the_results": {"notes": ["Part of Ge 4p lies far down, among the s bands, which pull its lower mark down to −11.6 eV, and can pull its centre too, which comes out at −4.60 eV, so neither is given as a value.", "Within 1.5 eV of the Fermi level the density of states, per eV and atom and averaged over about 0.1 eV, is highest (1.00) at −1.10 eV. It stays above half of that from −2.73 to −0.12 eV, which reaches beyond those 1.5 eV. Within 1.5 eV of the Fermi level it is lowest (0.030) at +0.75 eV.", "The remaining notes are on the crystal's structure and ground state.", "The crystal lies 9 meV per atom above another structure of this formula, one built by analogy with a form of Cu₃SiTe₄, in space group I-42m."]}, "run_times": {"this_property": ["Our DFT code, r²SCAN+rVV10 single point with density of states (16 atoms, 5×5×5 k-mesh, 720-point k-mesh for the density of states): 2.6 min on 16 vCPUs (Intel Xeon)."]}}